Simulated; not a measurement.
{"formula": "Cu2MgSi4O12", "space_group": "P-1", "property": "refractive index and optical absorption", "method": {"name": "r²SCAN by independent particles, moved to HSE06's gap, without excitons, local fields, phonons or spin–orbit coupling", "program": "dft"}, "notes": ["The onsets share the error of HSE06's gap. In our one test on a compound with trivalent Cu, Ag or Au, the mixed-valent AgO, HSE06's gap was a few tenths of an eV narrower than the measured one, though it often overstates other metals' gaps between d levels.", "Coordinates of k are in the reciprocal axes of the conventional cell.", "The remaining notes are on the crystal's structure and ground state.", "In our tests on oxides and fluorides of Cu or Ag that is beyond divalent, the gap in r²SCAN was typically 45 to 65% narrower than HSE06's, which may itself be too wide."], "caution": "Some of these results are doubtful; see the notes after them.", "structure": {"cell": {"a": 5.253, "b": 5.651, "c": 7.138, "alpha": 83.54, "beta": 81.29, "gamma": 84.2}, "sites": [["Cu", "2i", 0.4899, 0.1773, 0.8139], ["Mg", "1a", 0, 0, 0], ["Si", "2i", 0.2277, 0.4121, 0.1978], ["Si", "2i", 0.2939, 0.7911, 0.6174], ["O", "2i", 0.0576, 0.6212, 0.6873], ["O", "2i", 0.2366, 0.0127, 0.7515], ["O", "2i", 0.2513, 0.686, 0.0989], ["O", "2i", 0.2675, 0.2188, 0.0387], ["O", "2i", 0.2987, 0.8943, 0.3977], ["O", "2i", 0.4453, 0.3728, 0.3394]], "relaxed_in": "r²SCAN", "starting_structure": "a calculated one from the Materials Project"}, "values": {"refractive_index_at_long_wavelengths": 1.95, "electronic_permittivity": 3.79, "refractive_index_at_589_nm": 2.09, "refractive_index_at_589_nm_by_polarisation": {"at 43° from b": 1.69, "at 29° from a": 2.22, "at 29° from c": 2.3}, "birefringence_at_long_wavelengths": 0.452, "birefringence_at_589_nm": 0.616, "abbe_number": 6.2, "onset_of_direct_absorption_at_1_per_μm_eV": 2.78, "onset_above_band_gap_eV": 0.16, "onset_of_direct_absorption_at_10_per_μm_eV": 3.01, "direct_absorption_at_589_nm_per_μm": 0, "efficiency_of_an_ideal_solar_cell_0.5_μm_thick_by_direct_absorption_percent": 7.0}, "ground_state": {"method": "r²SCAN", "program": "dft", "energy_above_hull_meV_per_atom": 65, "magnetic_order": "none"}, "notes_on_the_results": {"notes": ["The shift to HSE06's gap, of 1.36 eV, is probably set by d or f levels. It would then be false for the other transitions, and this spectrum far from the real one.", "Every transition is moved up by 1.36 eV, which makes the least direct gap 2.76 eV, as in HSE06. The band gap in HSE06 is 2.62 eV, and without phonons nothing is absorbed between the two.", "The transition across r²SCAN's least direct gap, at a point near k = (0.3, −0.27, 0.22), is forbidden or nearly so: its Kane energy 2|p|²/m is under 0.01 eV. No transition at that point up to 3.0 eV higher has a mean Kane energy of 1 eV.", "The polarisations' onsets lie close together: their spread, from where one reaches 1 per μm to where all do, is 0.07 eV.", "Up to 10 eV, the mean ε₂, smoothed by 0.1 eV, has peaks of 3.1 at 3.6 eV, 4.0 at 4.5 eV, 1.7 at 6.1 eV and 0.68 at 7.3 eV.", "Sunlight (AM1.5G) offers 4.9 mA/cm² above the band gap of 2.62 eV, of which a film 500 nm thick on a mirror, with no reflection at its front, absorbs 3.3 by direct transitions. With only the radiative loss of a perfect absorber with that gap, a film's efficiency would be 7.0%.", "If this gap lies between the filled and the empty d levels of Cu, HSE06 may overstate it, since in pyrite it sets such levels over 1 eV farther apart than GW does (Zhang and Jiang, 2021, Front. Chem. 9, 747972). The onsets would then be too high, and the index too low.", "In hindsight, the test on AgO probably shows no error of HSE06's."], "on_the_method": {"known_error": "In our test on pyrite, in which so large a shift was set by d levels, this method put the edge of absorption over 1 eV too high."}}, "run_times": {"this_property": ["HSE06 single point with band energies (19 atoms, 75 k-points, bands at 10 k-points): 33 s on 16 vCPUs (AMD EPYC).", "r²SCAN single point with independent-particle optics (19 atoms, 90 k-points, 117 bands, k·p interpolation between the k-points): 22 s on 16 vCPUs (AMD EPYC).", "r²SCAN single point with independent-particle optics (19 atoms, 90 k-points, 1 k-point for the optics, 24 empty bands): 12 s on 16 vCPUs (AMD EPYC).", "Together these used 18 vCPU-minutes."]}}